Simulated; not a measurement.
{"formula": "Mg6SeS5", "space_group": "C2/m", "property": "shifts of the vibrations at Γ with pressure", "method": {"name": "harmonic modes at Γ, from force constants by perturbation theory in r²SCAN, in cells with 2% less and more volume, with the shape and atoms relaxed", "program": "The DFT code, with our own scripts for the modes and their slopes", "known_error": "In our tests on 14 insulators without moments, half of 62 measured slopes, all under 10 cm⁻¹ per GPa, were met within 0.4, and nine in ten within 1.1."}, "notes": ["A Grüneisen parameter is −d ln ν/d ln V, and a slope is that times the frequency over the bulk modulus, both at zero pressure and 0 K.", "In our tests, two codes' Grüneisen parameters differed by up to 0.15 for lines above 170 cm⁻¹, and mostly by up to 0.4 for those from 90 to 150, and none under 90 was compared. For a line near 90 cm⁻¹ that pressure softens fast, they were −5.9 and −4.4.", "Polar modes are taken at their transverse frequencies.", "The cell's angles change too, so the axes' changes needn't add up to the volume's.", "The remaining notes are on the crystal's structure and ground state.", "The gap in r²SCAN is typically 20 to 30% too narrow, by our tests."], "structure": {"cell": {"a": 6.43, "b": 11.138, "c": 6.428, "beta": 109.47}, "sites": [["Mg", "4i", 0.2568, 0, 0.7463], ["Mg", "8j", 0.245, 0.3293, 0.7475], ["Se", "2a", 0, 0, 0], ["S", "2d", 0, 0.5, 0.5], ["S", "4g", 0, 0.3336, 0], ["S", "4h", 0, 0.1667, 0.5]], "relaxed_in": "r²SCAN", "starting_structure": "a calculated one from the Alexandria database"}, "values": {"highest_mode_slope_cm-1_per_GPa": 4.4, "highest_mode_gruneisen_parameter": 0.93, "least_gruneisen_parameter_of_modes_from_50_cm-1": 0.9, "modes": [{"frequency_cm-1": 134, "symmetry": "Bu", "allowed_in": "infrared", "gruneisen_parameter": 1.3, "slope_cm-1_per_GPa": 2.3, "kinetic_energy_and_motion": "Se 58%, Mg 29%"}, {"frequency_cm-1": 144, "symmetry": "Bu", "allowed_in": "infrared", "gruneisen_parameter": 1.4, "slope_cm-1_per_GPa": 2.6, "kinetic_energy_and_motion": "Se 60%, Mg 24%, S 16%"}, {"frequency_cm-1": 146, "symmetry": "Au", "allowed_in": "infrared", "gruneisen_parameter": 1.7, "slope_cm-1_per_GPa": 3.3, "kinetic_energy_and_motion": "Se 57%, S 23%, Mg 20%"}, {"frequency_cm-1": 169, "symmetry": "Bu", "allowed_in": "infrared", "gruneisen_parameter": 1.7, "slope_cm-1_per_GPa": 3.8, "kinetic_energy_and_motion": "Mg 54%, S 45%"}, {"frequency_cm-1": 169, "symmetry": "Bg", "allowed_in": "Raman", "gruneisen_parameter": 1.3, "slope_cm-1_per_GPa": 2.8, "kinetic_energy_and_motion": "Mg 63%, S 37%"}, {"frequency_cm-1": 174, "symmetry": "Au", "allowed_in": "infrared", "gruneisen_parameter": 2.09, "slope_cm-1_per_GPa": 4.7, "kinetic_energy_and_motion": "S 51%, Mg 49%"}, {"frequency_cm-1": 176, "symmetry": "Bu", "allowed_in": "infrared", "gruneisen_parameter": 1.59, "slope_cm-1_per_GPa": 3.6, "kinetic_energy_and_motion": "Mg 55%, S 45%"}, {"frequency_cm-1": 179, "symmetry": "Bg", "allowed_in": "Raman", "gruneisen_parameter": 1.12, "slope_cm-1_per_GPa": 2.6, "kinetic_energy_and_motion": "Mg 81%, S 19%"}, {"frequency_cm-1": 179, "symmetry": "Ag", "allowed_in": "Raman", "gruneisen_parameter": 1.64, "slope_cm-1_per_GPa": 3.8, "kinetic_energy_and_motion": "Mg 89%"}, {"frequency_cm-1": 182, "symmetry": "Bg", "allowed_in": "Raman", "gruneisen_parameter": 0.98, "slope_cm-1_per_GPa": 2.3, "kinetic_energy_and_motion": "Mg 78%, S 22%"}, {"frequency_cm-1": 193, "symmetry": "Bg", "allowed_in": "Raman", "gruneisen_parameter": 2.14, "slope_cm-1_per_GPa": 5.3, "kinetic_energy_and_motion": "Mg 72%, S 28%"}, {"frequency_cm-1": 198, "symmetry": "Ag", "allowed_in": "Raman", "gruneisen_parameter": 1.87, "slope_cm-1_per_GPa": 4.8, "kinetic_energy_and_motion": "Mg 93%"}, {"frequency_cm-1": 204, "symmetry": "Bu", "allowed_in": "infrared", "gruneisen_parameter": 2.61, "slope_cm-1_per_GPa": 6.9, "kinetic_energy_and_motion": "S 51%, Mg 44%"}, {"frequency_cm-1": 204, "symmetry": "Bu", "allowed_in": "infrared", "gruneisen_parameter": 2.17, "slope_cm-1_per_GPa": 5.8, "kinetic_energy_and_motion": "Mg 52%, S 37%"}, {"frequency_cm-1": 213, "symmetry": "Bg", "allowed_in": "Raman", "gruneisen_parameter": 2.42, "slope_cm-1_per_GPa": 6.7, "kinetic_energy_and_motion": "S 79%, Mg 21%; stretches Mg–S"}, {"frequency_cm-1": 214, "symmetry": "Au", "allowed_in": "infrared", "gruneisen_parameter": 2.05, "slope_cm-1_per_GPa": 5.7, "kinetic_energy_and_motion": "Mg 61%, S 26%"}, {"frequency_cm-1": 228, "symmetry": "Bu", "allowed_in": "infrared", "gruneisen_parameter": 2.82, "slope_cm-1_per_GPa": 8.4, "kinetic_energy_and_motion": "S 52%, Mg 48%; stretches Mg–S"}, {"frequency_cm-1": 230, "symmetry": "Au", "allowed_in": "infrared", "gruneisen_parameter": 2.55, "slope_cm-1_per_GPa": 7.6, "kinetic_energy_and_motion": "S 63%, Mg 33%; stretches Mg–S"}, {"frequency_cm-1": 233, "symmetry": "Bu", "allowed_in": "infrared", "gruneisen_parameter": 2.58, "slope_cm-1_per_GPa": 7.8, "kinetic_energy_and_motion": "Mg 54%, S 42%; stretches Mg–S"}, {"frequency_cm-1": 234, "symmetry": "Bg", "allowed_in": "Raman", "gruneisen_parameter": 2.3, "slope_cm-1_per_GPa": 7.0, "kinetic_energy_and_motion": "Mg 52%, S 48%"}, {"frequency_cm-1": 250, "symmetry": "Ag", "allowed_in": "Raman", "gruneisen_parameter": 1.19, "slope_cm-1_per_GPa": 3.9, "kinetic_energy_and_motion": "Mg 53%, S 47%"}, {"frequency_cm-1": 257, "symmetry": "Au", "allowed_in": "infrared", "gruneisen_parameter": 0.9, "slope_cm-1_per_GPa": 3.0, "kinetic_energy_and_motion": "Mg 62%, S 38%"}, {"frequency_cm-1": 262, "symmetry": "Ag", "allowed_in": "Raman", "gruneisen_parameter": 1.3, "slope_cm-1_per_GPa": 4.4, "kinetic_energy_and_motion": "S 62%, Mg 38%"}, {"frequency_cm-1": 264, "symmetry": "Au", "allowed_in": "infrared", "gruneisen_parameter": 2.11, "slope_cm-1_per_GPa": 7.2, "kinetic_energy_and_motion": "Mg 54%, S 45%; stretches Mg–S"}, {"frequency_cm-1": 265, "symmetry": "Bu", "allowed_in": "infrared", "gruneisen_parameter": 1.96, "slope_cm-1_per_GPa": 6.7, "kinetic_energy_and_motion": "S 61%, Mg 26%"}, {"frequency_cm-1": 266, "symmetry": "Ag", "allowed_in": "Raman", "gruneisen_parameter": 2.05, "slope_cm-1_per_GPa": 7.1, "kinetic_energy_and_motion": "Mg 82%, S 18%; stretches Mg–S"}, {"frequency_cm-1": 271, "symmetry": "Bg", "allowed_in": "Raman", "gruneisen_parameter": 2.28, "slope_cm-1_per_GPa": 8.0, "kinetic_energy_and_motion": "S 82%, Mg 18%; stretches Mg–S"}, {"frequency_cm-1": 276, "symmetry": "Bu", "allowed_in": "infrared", "gruneisen_parameter": 2.02, "slope_cm-1_per_GPa": 7.2, "kinetic_energy_and_motion": "S 65%, Mg 27%; stretches Mg–S"}, {"frequency_cm-1": 277, "symmetry": "Au", "allowed_in": "infrared", "gruneisen_parameter": 1.8, "slope_cm-1_per_GPa": 6.5, "kinetic_energy_and_motion": "Mg 85%"}, {"frequency_cm-1": 284, "symmetry": "Ag", "allowed_in": "Raman", "gruneisen_parameter": 1.84, "slope_cm-1_per_GPa": 6.8, "kinetic_energy_and_motion": "S 55%, Mg 45%; stretches Mg–S"}, {"frequency_cm-1": 288, "symmetry": "Bg", "allowed_in": "Raman", "gruneisen_parameter": 1.8, "slope_cm-1_per_GPa": 6.8, "kinetic_energy_and_motion": "S 86%; stretches Mg–S"}, {"frequency_cm-1": 301, "symmetry": "Bu", "allowed_in": "infrared", "gruneisen_parameter": 1.61, "slope_cm-1_per_GPa": 6.3, "kinetic_energy_and_motion": "S 88%; stretches Mg–S"}, {"frequency_cm-1": 362, "symmetry": "Ag", "allowed_in": "Raman", "gruneisen_parameter": 0.93, "slope_cm-1_per_GPa": 4.4, "kinetic_energy_and_motion": "Mg 100%"}], "bulk_modulus_GPa": 77, "percent_change_of_axes_for_1_percent_of_volume": {"a": 0.33, "b": 0.34, "c": 0.33}}, "ground_state": {"method": "r²SCAN", "program": "dft", "energy_above_hull_meV_per_atom": 9, "magnetic_order": "none"}, "notes_on_the_results": {"notes": ["A separate calculation of its harmonic spectrum, by frozen waves, found no imaginary mode at its own wavevectors."]}, "run_times": {"this_property": ["r²SCAN relaxation in a fixed cell, 5 runs (12 atoms, 192 k-points): from 36 s (2 steps) to 49 s (3 steps) on 4 vCPUs (AMD EPYC), summing to 3.5 min.", "r²SCAN relaxation in a fixed cell, 2 runs (12 atoms, 192 k-points): 9 s (1 step) and 10 s (2 steps) on 16 vCPUs (Intel Xeon).", "r²SCAN DFPT Γ-point phonons with their ground state, 3 runs (12 atoms, 36 k-points): 19 to 30 s each on 16 vCPUs (Intel Xeon), summing to 68 s.", "Together these used 37 vCPU-minutes."]}}